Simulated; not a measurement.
{"material": "amorphous SiO₂/largely crystalline HfO₂ with an oxide layer of 75% Sr and 25% Mo", "family": "dipole layers between amorphous silica and largely crystalline hafnia", "design": {"dopant": "Sr", "codopant": "Mo", "share": 25}, "added_cations_1e14_per_cm2": {"Mo": 1.81, "Sr": 5.44}, "method": "Learned potentials made this structure. NEP89 quenched the two films, and PET-MAD relaxed them, and then, with every mass set to 25 u, melted the middle of the stack at 5000 K, held it at 3200 K for 4.5 ps, cooled it to 1400 K in 9 ps and then to 100 K, and relaxed it. r²SCAN at 500 eV (PAW, Γ point, dipole correction) then relaxed it for up to 12 steps, towards 0.12 eV/Å. Atoms tagged 0 stayed where the potentials put them, and those tagged 2 moved as one body. The undoped stacks' and crystalline oxides' values were calculated beforehand in the DFT code, with the same PAW files. A threshold shift is the vacuum step of a blank, which is the same stack with a layer of HfO₂, less this stack's.", "check_against_measurements": "This method missed its check: for six elements, differences between mean shifts were 0.32 V off, where 0.25 was allowed and predicting no change gives 0.44. That supports a large change's direction, and not its size. The other quantities are unchecked. No measured shift was compared for Mo. Measured with Sr alone, in other stacks: the most negative of five caps of unknown dose (Kirsch et al., Applied Physics Letters, 2008), whose shifts were 0.25 to 0.6 V in size (Sivasubramani et al., VLSI Symposium 2007).", "limits": "There is no silicon channel, gate metal or fixed charge, and the layer was put at the interface by hand. The potentials have no explicit long-range electrostatics. PET-MAD's energies favour large dipoles more than r²SCAN's do, so it probably exaggerates differences between layers. The slab's free faces can set its gap. The melt's height is fixed by an assumed volume for each oxide, which the added thickness mostly repeats.", "note": "This is one small glass. Its step scatters from glass to glass by 0.6 to 1.2 V, depending on the layer, so only the mean of many is a prediction. A state's shares are as the DFT code divides it among the atoms, and another division would give other shares.", "zero_of_the_shifts": "The blank only adds HfO₂ to HfO₂, which should shift nothing, yet its vacuum step lies 0.26 ± 0.05 V from that of the stack with no layer, for an unknown cause. So the zero of these shifts is unsure by about that much, and those from the blank were mostly more negative than the measured ones.", "threshold_shift_of_all_cells_V": {"mean": -0.851, "standard_error": 0.081, "cells": 127, "mean_from_the_stack_with_no_layer": -0.588}, "r2SCAN": {"vacuum_step_hafnia_less_silica_eV": -0.531, "slab_gap_eV": 2.951, "highest_filled_state_shares": {"O": 0.95, "Si": 0.0, "Hf": 0.05, "Sr": 0.0, "Mo": 0.0}, "lowest_empty_state_shares": {"O": 0.39, "Si": 0.0, "Hf": 0.02, "Sr": 0.02, "Mo": 0.57}, "threshold_shift_V": -0.571, "largest_force_left_eV_per_angstrom": 0.114, "dopants": {"Mo": {"effective_coordination_number": 4.15, "oxygen_bond_angstrom": 1.804, "share_of_its_oxygens_on_Si": 0.11, "share_of_its_oxygens_on_Hf": 0.33}, "Sr": {"effective_coordination_number": 5.19, "oxygen_bond_angstrom": 2.52, "share_of_its_oxygens_on_Si": 0.46, "share_of_its_oxygens_on_Hf": 0.38}}, "Si_O_Si_bridges": 43, "oxygens_on_one_Si": 10, "O_O_bonds": 0}, "structure_from_the_learned_potentials": {"cell_angstrom": [10.5, 10.5, 29.0], "elements": "O Si O Si O O Si Si O Si O Si O O O O Si O O O O Si Si O O O Si O O O O O Si O O O O Si O O O O Si O O Si Si Si O O O Si O O Si O O O O O O Si Si O O O O O Si Si Si Si O O O O O Hf O Hf O Hf O O O O Hf O O O Hf O O O Hf Hf O O O O O Hf O O O Hf O O O O O Hf Hf Hf Hf Hf Hf O O Hf O O O O Hf Hf O Hf O O Hf O Hf O O O O Hf Hf Hf O O O O O O Sr O Mo Sr O O O Mo Sr O O O O Sr Sr Sr O O", "tags": "11000111100000111010100001100110101010001001010000001100100111111111110012121112111122121221121111122122122212211212212221221212222211112212121111111111111111111111", "positions_angstrom": [[1.899, 10.102, 12.686], [6.192, 2.781, 10.789], [5.775, 4.204, 5.276], [0.482, 7.724, 5.919], [7.397, 4.171, 7.285], [2.516, 3.672, 9.679], [5.632, 10.443, 10.447], [4.575, 7.804, 11.477], [6.852, 3.543, 12.081], [7.151, 4.893, 5.839], [1.87, 5.605, 8.154], [2.647, 4.184, 8.165], [4.549, 8.046, 6.177], [10.038, 4.964, 7.15], [6.977, 2.635, 9.382], [7.568, 5.346, 9.938], [6.486, 6.467, 9.512], [0.224, 9.252, 5.374], [7.49, 7.765, 9.553], [6.677, 8.81, 7.29], [5.801, 1.273, 11.289], [1.114, 0.074, 5.827], [10.056, 5.0, 5.519], [2.691, 8.866, 8.08], [0.391, 0.531, 7.195], [3.585, 6.267, 15.434], [3.3, 3.402, 11.078], [0.072, 7.45, 7.494], [1.223, 1.496, 5.046], [10.194, 5.917, 9.677], [0.54, 1.579, 11.639], [8.544, 4.627, 5.015], [3.035, 9.446, 9.521], [0.797, 4.043, 5.039], [3.114, 1.803, 11.468], [3.434, 2.932, 5.33], [6.955, 10.255, 9.561], [5.918, 7.465, 6.808], [4.088, 4.281, 7.429], [10.306, 6.548, 5.037], [9.303, 4.174, 11.544], [8.363, 1.619, 7.38], [0.286, 5.98, 8.175], [8.509, 1.662, 11.847], [2.669, 10.062, 5.88], [8.432, 3.167, 12.513], [9.507, 0.617, 8.003], [7.537, 9.067, 8.635], [5.611, 6.534, 8.1], [2.092, 7.518, 5.867], [8.942, 9.605, 8.107], [4.738, 3.371, 6.233], [9.604, 9.794, 11.423], [9.732, 1.17, 9.49], [7.131, 2.637, 7.77], [1.788, 3.089, 7.292], [9.034, 6.796, 11.822], [5.706, 2.26, 7.003], [6.842, 6.506, 5.871], [0.941, 8.322, 14.183], [4.374, 10.339, 9.448], [9.689, 0.859, 11.08], [3.718, 5.16, 16.572], [5.43, 6.631, 10.734], [4.843, 3.59, 10.536], [4.306, 7.376, 12.955], [3.262, 8.179, 10.56], [1.854, 10.313, 10.169], [1.908, 0.752, 11.562], [8.999, 5.576, 10.79], [1.808, 2.898, 5.655], [3.081, 8.616, 6.515], [0.132, 5.48, 18.315], [2.039, 8.968, 23.981], [0.112, 2.937, 18.209], [5.54, 8.966, 23.977], [5.547, 7.96, 20.091], [0.326, 6.812, 19.878], [9.027, 7.897, 20.064], [3.79, 2.568, 23.543], [1.911, 2.622, 20.078], [3.772, 1.649, 19.842], [7.515, 0.22, 18.212], [5.523, 5.394, 20.227], [3.792, 4.038, 22.153], [7.292, 4.036, 22.162], [5.639, 4.123, 18.471], [2.048, 6.525, 23.926], [2.099, 7.94, 20.078], [0.289, 4.04, 22.165], [7.289, 2.564, 23.548], [2.201, 4.555, 16.672], [3.712, 3.195, 18.506], [9.039, 6.524, 23.933], [3.828, 6.849, 19.82], [0.239, 1.489, 19.841], [0.378, 8.14, 18.341], [7.035, 7.634, 14.879], [2.049, 5.402, 20.191], [2.043, 3.716, 23.973], [7.294, 1.311, 21.962], [5.494, 9.445, 18.635], [3.798, 6.566, 21.967], [0.282, 1.314, 21.967], [9.122, 8.811, 16.548], [5.542, 5.155, 22.45], [0.287, 9.286, 22.168], [7.293, 6.564, 21.971], [1.899, 9.174, 16.428], [3.788, 9.286, 22.161], [9.038, 3.715, 23.981], [8.996, 4.166, 18.796], [1.826, 4.06, 18.612], [3.791, 7.817, 23.554], [2.072, 9.437, 18.58], [0.289, 7.819, 23.561], [9.04, 5.156, 22.457], [1.988, 0.141, 20.288], [5.541, 1.272, 23.913], [7.29, 7.816, 23.558], [3.789, 1.311, 21.962], [9.047, 0.123, 20.315], [7.292, 9.283, 22.163], [5.541, 6.522, 23.927], [9.119, 9.339, 18.643], [0.288, 2.568, 23.551], [5.631, 0.169, 20.27], [5.541, 10.4, 22.444], [0.292, 6.567, 21.976], [9.038, 8.967, 23.985], [2.038, 10.403, 22.45], [5.537, 3.714, 23.974], [7.257, 6.816, 19.825], [3.786, 0.276, 18.396], [9.036, 5.416, 20.369], [7.448, 2.945, 18.092], [2.038, 1.276, 23.918], [9.038, 10.403, 22.451], [7.336, 1.511, 19.777], [2.043, 5.156, 22.451], [3.821, 8.28, 18.267], [9.036, 1.273, 23.924], [0.243, 0.165, 18.316], [3.996, 5.694, 18.135], [5.78, 9.527, 16.543], [3.153, 0.186, 14.768], [0.785, 8.033, 11.753], [7.725, 10.25, 14.778], [7.422, 8.967, 15.941], [8.858, 1.832, 15.923], [7.355, 5.432, 18.361], [8.628, 3.204, 14.071], [9.005, 2.681, 20.169], [1.538, 10.013, 14.747], [7.838, 8.717, 12.52], [5.06, 4.26, 16.397], [0.304, 0.701, 15.017], [7.238, 8.22, 18.198], [3.066, 4.357, 12.303], [0.864, 6.938, 16.206], [4.878, 5.034, 13.556], [4.189, 8.465, 15.136], [5.646, 2.651, 19.916], [5.529, 9.177, 11.493]]}, "structure_after_r2SCAN": {"cell_angstrom": [10.5, 10.5, 29.0], "elements": "O Si O Si O O Si Si O Si O Si O O O O Si O O O O Si Si O O O Si O O O O O Si O O O O Si O O O O Si O O Si Si Si O O O Si O O Si O O O O O O Si Si O O O O O Si Si Si Si O O O O O Hf O Hf O Hf O O O O Hf O O O Hf O O O Hf Hf O O O O O Hf O O O Hf O O O O O Hf Hf Hf Hf Hf Hf O O Hf O O O O Hf Hf O Hf O O Hf O Hf O O O O Hf Hf Hf O O O O O O Sr O Mo Sr O O O Mo Sr O O O O Sr Sr Sr O O", "tags": "11000111100000111010100001100110101010001001010000001100100111111111110012121112111122121221121111122122122212211212212221221212222211112212121111111111111111111111", "positions_angstrom": [[1.935, 10.006, 12.59], [6.19, 2.775, 10.824], [5.775, 4.204, 5.276], [0.482, 7.724, 5.919], [7.397, 4.171, 7.285], [2.557, 3.634, 9.656], [5.652, 10.444, 10.437], [4.595, 7.817, 11.479], [6.917, 3.512, 12.09], [7.151, 4.893, 5.839], [1.87, 5.605, 8.154], [2.647, 4.184, 8.165], [4.549, 8.046, 6.177], [10.038, 4.964, 7.15], [6.913, 2.662, 9.378], [7.565, 5.333, 9.927], [6.49, 6.463, 9.508], [0.224, 9.252, 5.374], [7.493, 7.759, 9.54], [6.677, 8.81, 7.29], [5.789, 1.267, 11.293], [1.114, 0.074, 5.827], [10.056, 5.0, 5.519], [2.691, 8.866, 8.08], [0.391, 0.531, 7.195], [3.858, 5.86, 15.306], [3.233, 3.403, 11.109], [0.072, 7.45, 7.494], [1.223, 1.496, 5.046], [10.192, 5.912, 9.669], [0.52, 1.513, 11.663], [8.544, 4.627, 5.015], [3.051, 9.466, 9.51], [0.797, 4.043, 5.039], [3.076, 1.813, 11.507], [3.434, 2.932, 5.33], [6.969, 10.275, 9.54], [5.918, 7.465, 6.808], [4.088, 4.281, 7.429], [10.306, 6.548, 5.037], [9.333, 4.128, 11.486], [8.363, 1.619, 7.38], [0.286, 5.98, 8.175], [8.495, 1.613, 11.794], [2.669, 10.062, 5.88], [8.503, 3.109, 12.482], [9.507, 0.617, 8.003], [7.537, 9.067, 8.635], [5.611, 6.534, 8.1], [2.092, 7.518, 5.867], [8.942, 9.605, 8.107], [4.738, 3.371, 6.233], [9.594, 9.738, 11.35], [9.747, 1.181, 9.478], [7.131, 2.637, 7.77], [1.788, 3.089, 7.292], [9.025, 6.748, 11.812], [5.706, 2.26, 7.003], [6.842, 6.506, 5.871], [1.121, 8.053, 14.02], [4.401, 10.341, 9.429], [9.688, 0.807, 11.053], [4.035, 4.681, 16.37], [5.43, 6.629, 10.718], [4.833, 3.616, 10.73], [4.382, 7.352, 12.951], [3.287, 8.203, 10.556], [1.868, 10.361, 10.103], [1.902, 0.716, 11.551], [9.0, 5.54, 10.775], [1.808, 2.898, 5.655], [3.081, 8.616, 6.515], [0.514, 4.983, 18.092], [2.415, 8.442, 23.769], [0.483, 2.441, 18.023], [5.916, 8.44, 23.765], [5.87, 7.419, 19.926], [0.69, 6.298, 19.67], [9.401, 7.395, 19.842], [4.166, 2.042, 23.331], [2.292, 2.132, 19.866], [4.144, 1.16, 19.641], [8.191, -0.139, 17.831], [5.873, 4.868, 20.003], [4.168, 3.512, 21.94], [7.668, 3.51, 21.95], [6.002, 3.633, 18.257], [2.424, 5.999, 23.714], [2.457, 7.437, 19.902], [0.665, 3.515, 21.953], [7.665, 2.038, 23.336], [2.562, 3.984, 16.421], [4.095, 2.659, 18.285], [9.415, 5.998, 23.721], [4.157, 6.308, 19.639], [0.62, 1.006, 19.645], [0.758, 7.622, 18.124], [7.17, 7.514, 14.781], [2.406, 4.887, 19.998], [2.419, 3.19, 23.761], [7.67, 0.785, 21.75], [5.764, 8.904, 18.5], [4.174, 6.04, 21.755], [0.658, 0.789, 21.755], [9.446, 8.294, 16.351], [5.918, 4.629, 22.238], [0.663, 8.76, 21.956], [7.668, 6.038, 21.759], [2.24, 8.726, 16.256], [4.164, 8.76, 21.949], [9.414, 3.189, 23.769], [9.373, 3.696, 18.593], [2.214, 3.559, 18.381], [4.167, 7.291, 23.342], [2.418, 8.931, 18.417], [0.665, 7.293, 23.349], [9.416, 4.63, 22.245], [2.361, -0.354, 20.11], [5.917, 0.746, 23.701], [7.666, 7.29, 23.345], [4.164, 0.785, 21.75], [9.41, -0.379, 20.102], [7.668, 8.757, 21.951], [5.917, 5.996, 23.715], [9.551, 8.855, 18.426], [0.664, 2.042, 23.339], [6.076, -0.344, 20.036], [5.917, 9.874, 22.232], [0.668, 6.041, 21.764], [9.414, 8.441, 23.773], [2.414, 9.877, 22.238], [5.913, 3.188, 23.762], [7.62, 6.35, 19.636], [4.119, -0.246, 18.235], [9.423, 4.919, 20.161], [7.809, 2.506, 17.873], [2.414, 0.75, 23.706], [9.414, 9.878, 22.239], [7.752, 1.001, 19.51], [2.419, 4.631, 22.239], [4.165, 7.738, 18.038], [9.412, 0.747, 23.712], [0.679, -0.343, 18.154], [4.226, 5.156, 17.963], [6.121, 9.324, 16.509], [3.491, -0.28, 14.548], [0.784, 7.959, 11.649], [8.103, 10.026, 14.716], [7.756, 8.746, 15.886], [9.173, 1.545, 15.776], [7.73, 4.996, 18.164], [8.811, 3.11, 14.016], [9.367, 2.195, 19.956], [1.839, 9.665, 14.639], [7.856, 8.676, 12.535], [5.422, 3.856, 16.208], [0.716, 0.425, 15.043], [7.567, 7.853, 18.06], [2.905, 4.423, 12.252], [1.141, 6.463, 15.927], [4.938, 4.956, 13.28], [4.506, 8.11, 15.278], [6.039, 2.121, 19.666], [5.568, 9.166, 11.459]]}, "run_times": ["melt and quench of 2 cells with the learned potential PET-MAD, 64 runs (164 atoms): 2,013 to 4,847 s each on 4 vCPUs (AMD EPYC, Intel Xeon).", "r²SCAN relaxation, 128 runs (164 atoms): 104 to 1,006 s each on 16 vCPUs (AMD EPYC, Intel Xeon).", "HSE06 single point, 4 runs (164 atoms): 482 to 941 s each on 16 vCPUs (AMD EPYC, Intel Xeon)."]}